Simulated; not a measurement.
{"material": "amorphous SiO₂/largely crystalline HfO₂ with an oxide layer of 50% Gd and 50% La", "family": "dipole layers between amorphous silica and largely crystalline hafnia", "design": {"dopant": "La", "codopant": "Gd", "share": 50}, "added_cations_1e14_per_cm2": {"Gd": 3.63, "La": 3.63}, "method": "Learned potentials made this structure. NEP89 quenched the two films, and PET-MAD relaxed them, and then, with every mass set to 25 u, melted the middle of the stack at 5000 K, held it at 3200 K for 4.5 ps, cooled it to 1400 K in 9 ps and then to 100 K, and relaxed it. r²SCAN in VASP at 420 eV (PAW, Γ point, dipole correction) then relaxed it for up to 12 steps, towards 0.12 eV/Å. Atoms tagged 0 stayed where the potentials put them, and those tagged 2 moved as one body. A threshold shift is the vacuum step of a blank, which is the same stack with a layer of HfO₂, less this stack's. The learned potential is poor for open 4f shells, so it melted Y in place of Gd, and only the DFT relaxation tells the two apart. There Gd is trivalent, with its 4f electrons held in the core, so their levels are left out of the gap. Our DFT code has no PAW file of Eu, Gd or Yb with 4f in the core, so VASP calculated these cells. The undoped ones are our DFT code's.", "check_against_measurements": "This method missed its check: for six elements, differences between mean shifts were 0.32 V off, where 0.25 was allowed and predicting no change gives 0.44. That supports a large change's direction, and not its size. The other quantities are unchecked. Measured with Gd alone, in other stacks: about −0.35 V from a cap of unknown dose, though +0.11 V without the gate's silicon overlayer (Caraveo-Frescas et al., Applied Physics Letters, 2012).", "limits": "There is no silicon channel, gate metal or fixed charge, and the layer was put at the interface by hand. The potentials have no explicit long-range electrostatics. PET-MAD's energies favour large dipoles more than r²SCAN's do, so it probably exaggerates differences between layers. The slab's free faces can set its gap. The melt's height is fixed by an assumed volume for each oxide, which the added thickness mostly repeats.", "note": "This is one small glass. Its step scatters from glass to glass by 0.6 to 1.2 V, depending on the layer, so only the mean of many is a prediction. A state's shares are of its weight inside VASP's PAW spheres, and another division would give other shares.", "zero_of_the_shifts": "The blank only adds HfO₂ to HfO₂, which should shift nothing, yet its vacuum step lies 0.26 ± 0.05 V from that of the stack with no layer, for an unknown cause. So the zero of these shifts is unsure by about that much, and those from the blank were mostly more negative than the measured ones.", "threshold_shift_of_all_cells_V": {"mean": -0.617, "standard_error": 0.077, "cells": 128, "mean_from_the_stack_with_no_layer": -0.352}, "r2SCAN": {"vacuum_step_hafnia_less_silica_eV": -0.632, "slab_gap_eV": 4.285, "highest_filled_state_shares": {"Si": 0.0, "O": 0.93, "Hf": 0.07, "La": 0.0, "Gd": 0.0}, "lowest_empty_state_shares": {"Si": 0.11, "O": 0.29, "Hf": 0.07, "La": 0.3, "Gd": 0.23}, "threshold_shift_V": -0.219, "largest_force_left_eV_per_angstrom": 0.67, "dopants": {"Gd": {"effective_coordination_number": 4.21, "oxygen_bond_angstrom": 2.234, "share_of_its_oxygens_on_Si": 0.65, "share_of_its_oxygens_on_Hf": 0.29}, "La": {"effective_coordination_number": 5.66, "oxygen_bond_angstrom": 2.461, "share_of_its_oxygens_on_Si": 0.45, "share_of_its_oxygens_on_Hf": 0.55}}, "Si_O_Si_bridges": 40, "oxygens_on_one_Si": 16, "O_O_bonds": 0}, "structure_from_the_learned_potentials": {"cell_angstrom": [10.5, 10.5, 29.0], "elements": "Si O Si O O O O O O Si O O O O Si Si O Si O Si O O O O Si O Si Si O O Si O O Si Si Si O O O Si O Si O O O Si Si Si Si O O O O O O O O O O O Si Si O O Si O O Si O O O O O O O Hf Hf O O Hf O O O Hf O O Hf O Hf O O Hf O Hf O O Hf Hf O O Hf O O Hf O O O O Hf Hf Hf O O O O O Hf O Hf O O O O O O O O Hf Hf O O O Hf Hf Hf O O O O O O Hf Hf O O O O O O O O La O La La O O Gd O Gd Gd La O Gd", "tags": "00010100001101010001111001111001111101100101001000011001000111011110001111212111112121212121211111221211212122221112212222211211122122121222122211111111111111111111", "positions_angstrom": [[9.522, 5.212, 6.273], [1.116, 10.161, 7.483], [8.882, 2.516, 6.266], [0.013, 2.82, 11.836], [2.77, 6.05, 5.44], [9.882, 6.087, 14.018], [8.828, 3.955, 5.489], [6.67, 3.954, 8.839], [2.35, 8.626, 5.558], [1.227, 9.735, 5.893], [1.097, 6.316, 12.143], [3.406, 1.258, 18.158], [7.623, 1.512, 5.999], [4.495, 8.504, 9.733], [9.323, 7.994, 6.212], [3.473, 4.602, 9.009], [2.025, 3.406, 5.178], [4.542, 7.228, 8.723], [2.175, 1.933, 7.228], [3.228, 9.355, 10.338], [8.894, 1.246, 10.273], [0.708, 1.857, 9.344], [8.347, 1.1, 16.41], [5.944, 7.46, 7.904], [6.15, 8.318, 6.524], [2.207, 8.043, 10.507], [3.672, 8.999, 15.752], [9.688, 7.724, 9.268], [2.7, 0.07, 9.346], [8.635, 5.38, 7.64], [1.447, 2.0, 5.771], [7.53, 9.535, 10.76], [5.97, 1.929, 10.789], [7.857, 7.971, 11.261], [10.482, 7.218, 13.037], [10.016, 2.448, 10.342], [1.71, 0.561, 5.05], [4.182, 3.22, 9.438], [6.625, 7.278, 12.017], [3.375, 7.465, 6.008], [9.518, 6.581, 5.43], [8.431, 0.233, 14.96], [7.717, 8.217, 6.105], [4.568, 5.756, 9.295], [3.365, 7.484, 7.634], [2.111, 4.739, 6.154], [1.57, 6.566, 10.605], [8.258, 4.146, 8.615], [6.875, 0.624, 7.165], [3.033, 4.495, 7.449], [9.944, 7.774, 7.718], [7.075, 0.835, 14.208], [0.717, 8.371, 13.884], [5.924, 9.937, 6.617], [8.842, 2.826, 7.864], [9.829, 9.303, 9.696], [4.935, 7.755, 5.553], [0.576, 4.932, 6.652], [10.242, 9.147, 5.524], [0.246, 6.609, 9.724], [8.533, 10.309, 9.645], [5.756, 2.621, 9.371], [5.98, 1.523, 8.157], [8.251, 7.224, 9.852], [6.176, 6.084, 13.134], [9.18, 3.895, 9.984], [4.905, 9.17, 16.864], [1.67, 0.915, 8.381], [10.326, 1.927, 5.894], [8.086, 10.448, 8.01], [2.358, 5.133, 10.178], [3.56, 10.054, 11.733], [8.495, 1.05, 20.092], [10.314, 1.673, 18.148], [1.468, 4.69, 23.945], [3.167, 5.59, 15.86], [8.473, 6.136, 22.415], [7.443, 9.026, 18.537], [6.49, 1.13, 18.233], [3.169, 2.469, 19.819], [2.134, 9.355, 16.305], [1.485, 1.174, 20.106], [6.716, 2.3, 21.939], [10.242, 2.685, 19.88], [1.461, 2.247, 23.882], [5.065, 8.904, 19.94], [3.217, 3.543, 23.521], [1.63, 6.571, 20.195], [6.718, 3.55, 23.526], [8.278, 6.389, 20.181], [4.971, 9.941, 23.942], [3.317, 7.72, 19.82], [10.215, 7.542, 21.924], [1.505, 0.262, 17.862], [3.072, 3.936, 18.282], [10.225, 4.375, 18.383], [8.606, 0.167, 18.214], [4.827, 10.393, 18.598], [6.721, 10.27, 22.128], [8.474, 9.948, 23.939], [6.72, 2.466, 19.785], [3.221, 5.014, 22.13], [2.268, 4.38, 14.588], [6.684, 7.67, 19.845], [10.218, 10.269, 22.118], [10.295, 9.582, 17.841], [3.216, 2.293, 21.934], [8.753, 3.496, 15.043], [4.971, 0.884, 22.419], [10.221, 8.796, 23.508], [1.469, 0.881, 22.407], [10.21, 2.296, 21.928], [4.979, 6.355, 20.266], [1.472, 3.732, 20.184], [6.445, 6.462, 18.204], [8.469, 2.254, 23.891], [4.971, 6.132, 22.418], [7.114, 4.772, 12.888], [3.222, 8.795, 23.512], [6.731, 7.548, 21.933], [3.225, 7.541, 21.929], [3.223, 10.266, 22.121], [4.965, 4.693, 23.95], [3.406, 6.446, 18.178], [2.776, 9.38, 18.898], [1.47, 7.5, 23.877], [4.854, 4.684, 16.422], [1.602, 5.222, 18.757], [8.34, 5.246, 18.559], [8.481, 7.504, 23.89], [6.72, 5.02, 22.136], [8.782, 6.527, 17.055], [8.469, 0.888, 22.413], [1.47, 6.127, 22.411], [4.96, 5.002, 18.45], [4.964, 2.25, 23.895], [6.857, 3.873, 18.047], [4.976, 7.5, 23.888], [8.47, 4.698, 23.946], [10.22, 5.014, 22.125], [5.018, 3.6, 19.906], [6.726, 8.798, 23.518], [10.216, 3.544, 23.517], [1.472, 9.941, 23.932], [8.351, 9.172, 15.521], [6.446, 6.72, 14.593], [3.91, 10.003, 14.52], [8.415, 3.621, 20.022], [4.627, 5.601, 12.946], [3.967, 2.259, 13.169], [1.314, 5.714, 16.756], [1.679, 0.168, 14.01], [4.917, 1.12, 20.311], [6.734, 2.825, 15.764], [0.272, 3.23, 16.134], [1.479, 1.362, 16.11], [3.577, 7.423, 15.349], [3.178, 4.113, 12.645], [9.864, 0.518, 14.293], [6.894, 7.739, 16.346], [5.254, 0.744, 12.538], [10.489, 7.808, 16.136], [9.257, 7.848, 12.134], [9.115, 4.254, 13.021]]}, "structure_after_r2SCAN": {"cell_angstrom": [10.5, 10.5, 29.0], "elements": "Si O Si O O O O O O Si O O O O Si Si O Si O Si O O O O Si O Si Si O O Si O O Si Si Si O O O Si O Si O O O Si Si Si Si O O O O O O O O O O O Si Si O O Si O O Si O O O O O O O Hf Hf O O Hf O O O Hf O O Hf O Hf O O Hf O Hf O O Hf Hf O O Hf O O Hf O O O O Hf Hf Hf O O O O O Hf O Hf O O O O O O O O Hf Hf O O O Hf Hf Hf O O O O O O Hf Hf O O O O O O O O La O La La O O Gd O Gd Gd La O Gd", "tags": "00010100001101010001111001111001111101100101001000011001000111011110001111212111112121212121211111221211212122221112212222211211122122121222122211111111111111111111", "positions_angstrom": [[9.522, 5.212, 6.273], [1.116, 10.161, 7.483], [8.882, 2.516, 6.266], [0.194, 2.954, 11.731], [2.77, 6.05, 5.44], [9.932, 6.311, 13.97], [8.828, 3.955, 5.489], [6.67, 3.954, 8.839], [2.35, 8.626, 5.558], [1.227, 9.735, 5.893], [1.002, 6.375, 12.007], [3.638, 1.26, 17.697], [7.623, 1.512, 5.999], [4.478, 8.499, 9.725], [9.323, 7.994, 6.212], [3.467, 4.606, 8.989], [2.025, 3.406, 5.178], [4.542, 7.228, 8.723], [2.175, 1.933, 7.228], [3.15, 9.295, 10.248], [8.951, 1.239, 10.294], [0.718, 1.858, 9.319], [8.648, 1.29, 16.002], [5.944, 7.46, 7.904], [6.15, 8.318, 6.524], [2.086, 8.006, 10.211], [3.859, 8.965, 15.385], [9.57, 7.704, 9.242], [2.728, 0.088, 9.31], [8.635, 5.38, 7.64], [1.447, 2.0, 5.771], [7.432, 9.57, 10.707], [5.997, 1.947, 10.763], [7.654, 7.962, 11.122], [10.419, 7.37, 12.856], [10.061, 2.458, 10.336], [1.71, 0.561, 5.05], [4.172, 3.232, 9.446], [6.355, 7.297, 11.785], [3.375, 7.465, 6.008], [9.518, 6.581, 5.43], [8.626, 0.39, 14.573], [7.717, 8.217, 6.105], [4.553, 5.758, 9.301], [3.365, 7.484, 7.634], [2.111, 4.739, 6.154], [1.451, 6.546, 10.457], [8.258, 4.146, 8.615], [6.875, 0.624, 7.165], [3.033, 4.495, 7.449], [9.944, 7.774, 7.718], [7.158, 0.854, 13.925], [0.696, 8.592, 13.509], [5.924, 9.937, 6.617], [8.842, 2.826, 7.864], [9.764, 9.265, 9.721], [4.935, 7.755, 5.553], [0.576, 4.932, 6.652], [10.242, 9.147, 5.524], [0.049, 6.507, 9.695], [8.508, 10.323, 9.652], [5.754, 2.63, 9.361], [5.98, 1.523, 8.157], [8.073, 7.258, 9.698], [6.046, 6.025, 12.886], [9.163, 3.883, 9.992], [5.102, 9.079, 16.482], [1.67, 0.915, 8.381], [10.326, 1.927, 5.894], [8.086, 10.448, 8.01], [2.275, 5.134, 10.057], [3.412, 9.893, 11.689], [8.684, 1.074, 19.601], [10.52, 1.675, 17.743], [1.704, 4.706, 23.421], [3.37, 5.551, 15.319], [8.709, 6.151, 21.891], [7.671, 9.065, 18.088], [6.693, 1.141, 17.72], [3.407, 2.499, 19.32], [2.363, 9.405, 15.944], [1.734, 1.188, 19.615], [6.952, 2.315, 21.415], [10.457, 2.747, 19.403], [1.698, 2.262, 23.359], [5.298, 8.892, 19.438], [3.453, 3.558, 22.998], [1.882, 6.565, 19.684], [6.954, 3.565, 23.002], [8.515, 6.412, 19.701], [5.207, 9.956, 23.418], [3.564, 7.716, 19.322], [10.451, 7.558, 21.4], [1.719, 0.288, 17.506], [3.313, 3.951, 17.808], [10.443, 4.394, 17.916], [8.832, 0.202, 17.736], [5.05, 10.399, 18.144], [6.957, 10.285, 21.605], [8.71, 9.963, 23.416], [6.94, 2.476, 19.284], [3.457, 5.029, 21.606], [2.25, 4.26, 14.266], [6.917, 7.685, 19.354], [10.454, 10.284, 21.594], [10.514, 9.614, 17.462], [3.452, 2.308, 21.41], [8.779, 3.628, 14.6], [5.207, 0.899, 21.896], [10.457, 8.812, 22.984], [1.705, 0.896, 21.883], [10.446, 2.312, 21.404], [5.217, 6.359, 19.771], [1.703, 3.735, 19.685], [6.686, 6.466, 17.737], [8.705, 2.27, 23.367], [5.207, 6.147, 21.894], [7.067, 4.831, 12.456], [3.459, 8.81, 22.988], [6.967, 7.563, 21.409], [3.461, 7.556, 21.405], [3.459, 10.281, 21.597], [5.201, 4.708, 23.426], [3.664, 6.455, 17.684], [2.996, 9.394, 18.483], [1.707, 7.515, 23.354], [5.043, 4.65, 15.949], [1.843, 5.215, 18.258], [8.563, 5.273, 18.1], [8.717, 7.519, 23.366], [6.956, 5.036, 21.612], [9.034, 6.598, 16.679], [8.705, 0.903, 21.889], [1.706, 6.142, 21.887], [5.18, 5.027, 17.971], [5.2, 2.265, 23.372], [7.066, 3.899, 17.589], [5.212, 7.516, 23.364], [8.706, 4.713, 23.423], [10.456, 5.03, 21.602], [5.242, 3.607, 19.408], [6.962, 8.813, 22.994], [10.453, 3.559, 22.994], [1.708, 9.956, 23.409], [8.606, 9.35, 15.186], [6.419, 6.674, 14.304], [4.208, 10.014, 14.216], [8.622, 3.643, 19.536], [4.512, 5.41, 12.895], [3.683, 1.979, 12.86], [1.577, 5.786, 16.314], [1.872, 0.299, 13.677], [5.168, 1.13, 19.811], [6.807, 2.904, 15.373], [0.294, 3.113, 15.688], [1.656, 1.37, 15.754], [3.605, 7.439, 14.88], [2.984, 3.892, 12.313], [9.992, 0.786, 13.82], [7.168, 7.807, 15.927], [5.28, 0.579, 12.419], [10.829, 7.82, 15.865], [9.052, 7.726, 11.978], [9.168, 4.599, 12.721]]}, "run_times": ["melt and quench of 2 cells with the learned potential PET-MAD, 64 runs (164 atoms): 2,233 to 5,214 s each on 4 vCPUs (AMD EPYC, Intel Xeon).", "r²SCAN relaxation in VASP, 128 runs (164 atoms): 1,324 to 6,794 s each on 16 vCPUs (AMD EPYC, Intel Xeon).", "HSE06 single point in VASP, 4 runs (164 atoms): 1,535 to 2,508 s each on 16 vCPUs (AMD EPYC)."]}